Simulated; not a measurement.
{"property": "XPS core-level shifts at a defect", "host": "wurtzite AlN", "formula": "AlN", "space_group": "P6_3mc", "defect": "Hf on a site of Al next to Hf on a site of Al", "symbol": "Hf_Al–Hf_Al(-2)", "charge": -2, "series": ["Core-level shifts of Hf in wurtzite AlN", "Core-level shifts of the host's atoms around a guest on a site of Al next to Hf on a site of Al in wurtzite AlN"], "method": "Every value is calculated by DFT, and not measured, in the plane-wave PAW program VASP 6.6.1. The cell has 160 sites, on a lattice from r²SCAN in our DFT code, with one mean-value k-point, a cutoff of 410 eV and the PAW files Al_GW, Hf_sv_GW and N. The start is the lowest state of this charge in an earlier search of many sites, shapes and spins, in r²SCAN and HSE06. Its relaxation is in the meta-GGA r²SCAN, as a closed shell. That state's bonds, charges and core levels are used to choose at most three atoms, within 5.5 Å of the defect. On that structure, r²SCAN, the screened hybrid HSE06 and the GGA PBEsol give each one's binding energy as the difference of two total energies (ΔSCF), without and with a whole core hole. Its electron leaves the cell, the valence electrons relax, and the atoms and the other core electrons are held. The hole has no spin, and there is no spin–orbit coupling. Such an energy holds a constant of the PAW file, so only its shift is given, from a reference in the same supercell. Our own code aligns each cell with the perfect one by its far atoms' core levels, and takes out the potential of a charged defect's images, as Kumagai and Oba's point charges (Phys. Rev. B 89, 195205) in the crystal's calculated static permittivity. Bader charges are from critic2, with the smooth valence density summed in the whole density's basins, so they can differ from all-electron ones. The warm-ups start from neutral atoms' density, which in a charged cell draws a harmless warning from VASP's mixer (BRMIX).", "definitions": "A positive shift is to a higher binding energy. It's that between two peaks of one sample, with one Fermi level, in the limit of few defects. A defect that moves the Fermi level also moves all the peaks together, which isn't counted. A charged defect's own potential is counted, with no screening by free carriers or by a nearby defect of the other sign. The initial-state part is from the Kohn–Sham core level in the ground state, and the screening part is the rest, which is negative where the electrons screen the hole better than at the reference. The final state is the one that an SCF with a closed shell reached, and there are no satellites, widths or intensities. Few atoms lie beside a dilute defect, so a shift doesn't show that its peak could be seen. A small v is a vacancy.", "lab_check": "This method missed its lab check, whose mark was a mean miss of 25%. On 36 shifts of a host's atom with one or two known bonds changed, r²SCAN's mean miss was 0.63 eV, or 56% of the measured shifts' mean size (59% in HSE06 and 52% in PBEsol). Of the 34 that were measured at 0.3 eV or more, it gave 33 the right sign and 1 almost no shift, but it gave the smaller shift of Si–H in silicon the wrong sign. All are lines of O, C, Si, Ge or As, so no metal's line was checked, and none was measured at a lone defect in a bulk crystal. They are of the same bond at a surface, at an interface or in a film, where its strain, screening and charge differ. Our shift was too large in 13 of the 14 where our defect was charged (mostly O–H), and too small in 15 of the 22 where it was neutral. On 6 shifts between two forms of a guest, mostly in heavily doped or implanted samples, r²SCAN's mean miss was 2.55 eV (89%), with every sign right. Most of that miss is from two shifts in SiO₂ between forms of opposite charge, which it made about 2.5 times too large.", "known_error": "In our tests in r²SCAN, a cell about twice as large moved 35 shifts at 16 charged defects by a mean 0.02 eV (1.5% of their mean size) and at most 0.08, and 12 shifts at 6 neutral ones by a mean 0.04 eV (6%) and at most 0.15, at a deep defect in silicon. A cutoff of 600 eV with harder PAW files for the light elements moved 20 shifts by a mean 0.01 eV (0.7%). Like atoms' core levels in the perfect cells differ by up to 0.04 eV, and mostly by under 0.01, so a shift of under 0.1 eV means little. Searching 61 defects again, with three times the random moves, found a lower state at 7 of their 183 stable charges (4%).", "notes": ["In our tests on a few gas molecules, this PAW file for Hf, with its frozen core, made Hf 4f shifts from the HfO₂ molecule's line about 0.3 eV (19%) larger than all-electron ΔSCF's in PySCF.", "In our tests on a few gas molecules, the frozen core of this PAW file for Al put two Al 2p shifts a mean 0.15 eV (12%) off all-electron ΔSCF's in PySCF."], "lines": [{"line": "Hf 4f", "atom": "Hf1", "which": "the defect's own Hf", "neighbours_in_r²SCAN": "5 N at 2.04 to 2.86 Å", "Bader_charge_in_r²SCAN_e": 1.38, "against": "the line of Hf_Al(+1) in the same crystal", "shift_eV": {"r²SCAN": -3.99, "HSE06": -4.09, "PBEsol": -3.66}, "agreement_between_methods": "The three methods agree on the sign. They span 0.43 eV, or 11% of their mean size.", "parts_in_r²SCAN_eV": {"initial_state": -3.33, "screening": -0.66}, "alignment_and_images_included_in_r²SCAN_eV": -1.15, "reference_sites_in_r²SCAN": [{"neighbours": "5 N at 2.02 to 2.92 Å", "Bader_charge_e": 2.23}]}, {"line": "N 1s", "atom": "N5", "which": "the N whose bonds the defect changes most, or one of several such, which is on or near a site of its own, 2.1 Å from the nearest part of the defect", "neighbours_in_r²SCAN": "2 Al at 1.76 to 1.83 Å and 2 Hf at 2.10 Å", "Bader_charge_in_r²SCAN_e": -2.14, "against": "the line of N in the perfect crystal", "note": "With the hole the far atoms feel only part of the charge that they do of a hole in the perfect crystal (70% in PBEsol). So some charge may have fallen towards that hole, or another final state may lie close by, and this shift is less sure.", "shift_eV": {"r²SCAN": -2.37, "HSE06": -2.36, "PBEsol": -2.17}, "agreement_between_methods": "The three methods agree on the sign. They span 0.20 eV, or 9% of their mean size.", "parts_in_r²SCAN_eV": {"initial_state": -1.98, "screening": -0.39}, "alignment_and_images_included_in_r²SCAN_eV": -0.65, "reference_sites_in_r²SCAN": [{"neighbours": "4 Al at 1.89 to 1.90 Å", "Bader_charge_e": -2.4}]}, {"line": "Al 2p", "atom": "Al18", "which": "of the Al at and around the defect, the one with the largest initial-state shift, which is on or near a site of its own, 3.4 Å from the nearest part of the defect", "neighbours_in_r²SCAN": "4 N at 1.76 to 1.90 Å", "Bader_charge_in_r²SCAN_e": 2.39, "against": "the line of Al in the perfect crystal", "shift_eV": {"r²SCAN": -1.54, "HSE06": -1.55, "PBEsol": -1.47}, "agreement_between_methods": "The three methods agree on the sign. They span 0.08 eV, or 5% of their mean size.", "parts_in_r²SCAN_eV": {"initial_state": -1.41, "screening": -0.13}, "alignment_and_images_included_in_r²SCAN_eV": -0.63, "reference_sites_in_r²SCAN": [{"neighbours": "4 N at 1.89 to 1.90 Å", "Bader_charge_e": 2.4}]}], "structure_in_r²SCAN": {"shape": "One Hf lies 0.30 Å from a 4-fold site of Al, with 5 N at 2.04 to 2.86 Å. One Hf lies 0.30 Å from a 4-fold site of Al, with 5 N at 2.04 to 2.87 Å. Those two atoms are 2.78 Å apart.", "largest_force_eV_per_Å": 0.03, "triplet_above_the_closed_shell_at_this_structure_and_k_point_eV": 0.69, "nearest_and_most_shifted_atoms": {"columns": "atom, x, y and z (Å from the defect's middle), Bader charge (e), and initial-state shift (eV; Al 2p, Hf 4f and N 1s) from its own site in the perfect crystal, or for one of the defect's own atoms from its reference", "rows": ["Hf1 -1.391 0.002 -0.001 +1.38 -3.33", "Hf2 1.391 -0.001 0.001 +1.38 -3.32", "N3 1.720 -1.957 -0.476 -2.27 -1.60", "N4 -1.721 -1.956 -0.476 -2.27 -1.62", "N5 0.001 1.478 -0.532 -2.14 -1.98", "N6 1.598 0.143 2.193 -2.29 -1.03", "N7 -1.600 0.144 2.192 -2.29 -1.04", "N8 3.247 1.170 -0.442 -2.31 -1.30", "N9 -3.249 1.178 -0.438 -2.31 -1.30", "Al10 -0.001 -2.424 0.209 +2.30 -1.38", "Al11 -1.500 -1.673 -2.298 +2.38 -0.92", "Al12 1.499 -1.673 -2.298 +2.38 -0.92", "N13 -1.605 0.168 -2.852 -2.43 -0.52", "N14 1.605 0.167 -2.855 -2.43 -0.52", "Al15 0.001 1.050 -2.308 +2.38 -1.05", "Al16 -3.152 1.099 -2.293 +2.40 -0.86", "Al17 -3.221 -2.625 0.226 +2.39 -1.18", "Al18 -0.002 3.062 0.228 +2.39 -1.41"]}, "references": {"Hf_Al(+1)": "One Hf lies on a 4-fold site of Al, with 5 N at 2.02 to 2.92 Å."}, "primitive_cell_Å": ["3.1071 0.0000 0.0000", "-1.5536 2.6908 0.0000", "0.0000 0.0000 4.9789"], "supercell_matrix": [[-4, 0, 0], [1, -2, 2], [2, 5, 0]], "nearest_image_Å": 12.4}, "run_times": ["r²SCAN relaxation in VASP, with core levels and a triplet's single point, 2 runs (160 atoms): 469 to 933 s each on 16 vCPUs (AMD EPYC, Intel Xeon).", "r²SCAN relaxation of the perfect cell in VASP, with core levels (160 atoms): 205 s on 16 vCPUs (AMD EPYC).", "r²SCAN single point in VASP, and its Bader charges in critic2, 3 runs (160 atoms): 183 to 258 s each on 16 vCPUs (AMD EPYC).", "r²SCAN single points without a core hole and with each, in VASP, from a semilocal warm-up, 4 runs (160 atoms): 252 to 474 s each on 16 vCPUs (AMD EPYC).", "HSE06 single point without a core hole, in VASP, from a semilocal warm-up, 3 runs (160 atoms): 545 to 660 s each on 16 vCPUs (Intel Xeon).", "HSE06 single point with a core hole, in VASP, from a semilocal warm-up, 6 runs (160 atoms): 383 to 822 s each on 16 vCPUs (AMD EPYC).", "PBEsol single points without a core hole and with each, in VASP, from a semilocal warm-up, 4 runs (160 atoms): 89 to 368 s each on 16 vCPUs (AMD EPYC, Intel Xeon).", "PBEsol single point without a core hole, in VASP, from a semilocal warm-up (160 atoms): 59 s on 16 vCPUs (Intel Xeon)."]}